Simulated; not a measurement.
{"material": "amorphous Si₀.₉Zr₀.₁O₁.₂₂N₀.₅₂ on GaN", "family": "amorphous insulators on GaN and silicon carbide", "design": {"channel": "GaN", "host": "Si", "guest": "Zr", "share": 0.1, "nitrogen": 0.3}, "what": "one periodic stack of amorphous Si₀.₉Zr₀.₁O₁.₂₂N₀.₅₂ and GaN(0001), with two interfaces", "formula": "Ga120Zr5H18N146O62Si41", "method": "Quenched from the melt with the learned potential PET-MAD, and partly relaxed in r²SCAN with the channel's inner planes held. The barriers use this stack's line-up, HSE06 edges for the channel, and dielectric-dependent PBE0 edges for the vibrating glass. The channel is two mirrored halves, whose backs are capped with hydrogen and face each other across a gap.", "check_against_measurements": {"summary": "Barriers for holes were compared with 18 photoemission values from three groups, mostly of simple oxides on GaN. A change of insulator within one group's values was 0.63 eV off, against 1.03 eV for predicting no change, but among the metal oxides alone it was hardly better than predicting no change. Barriers for electrons failed the same check (1.6 eV off, no better than no change), and oxynitrides, the interface's own dipole and the other properties are unchecked.", "properties": {"barrier for holes": {"bar": "missed, with an error in a change of 0.63 eV, where 0.5 was allowed and predicting no change gives 1.03", "least_change_taken_as_resolved": "0.65 eV"}}, "failed": {"barrier for electrons": "an error in a change of 1.63 eV, against a bar of 0.50 and 1.60 for predicting no change"}}, "known_limit": "Against 12 measured cases on GaN and SiC, ten of this method's conduction edges were within about 0.8 eV, as often high as low. MgO's was about 3 eV too low, and that of an oxide of Al and Ti 1.5 eV too high. So a change in the barrier for electrons between insulators was no better than predicting none.", "caveats": ["By our own rule, a cell is partly crystallised if its cations' strongest Bragg peak is over half a perfect crystal's. Glassy ones have 0.15 to 0.4 of it, and some lie between.", "The hybrid's gaps of these glasses can miss those of real films by about 2 eV either way. Silica's is 9.9 eV against a measured 8.9 (Afanas'ev and Stesmans, 2000), and MgO's barriers on GaN are 2.3 eV for holes and 0.1 for electrons, against a measured 1.2 and 2.8 (Supardan and colleagues, 2019)."], "against_photoemission": "This very pair wasn't compared. In the check's SiO₂ on GaN, the barrier for holes is within 0.1 eV of the median of 2 series of measurements (whose values span 1.2 eV). Nitrogen moves the valence edge, and this design may miss by another amount.", "quench_ps": 13.8, "partly_crystallised": false, "strongest_bragg_peak_of_the_cations": 0.203, "barriers_ev": {"electrons": null, "holes": null}, "r2scan_gap_at_one_k_point_ev": 0.28, "largest_force_left_ev_angstrom": 0.184, "structure_from_learned_potential": {"lattice_angstrom": [[9.567, 5.524, 0.0], [-9.567, 5.524, 0.0], [0.0, 0.0, 48.068]], "sites_fractional": [["Ga", 0.003, 0.4983, 0.5765], ["Ga", 0.1691, 0.8337, 0.5844], ["Ga", 0.0062, 0.0029, 0.5816], ["Ga", 0.1764, 0.3361, 0.5844], ["Ga", 0.3334, 0.6665, 0.5839], ["Ga", 0.3379, 0.1654, 0.5802], ["Ga", 0.5055, 0.4934, 0.5867], ["Ga", 0.6718, 0.8302, 0.5853], ["Ga", 0.5052, 0.0025, 0.5836], ["Ga", 0.6696, 0.3297, 0.5837], ["Ga", 0.8388, 0.6633, 0.5846], ["Ga", 0.8352, 0.1692, 0.5827], ["N", 0.1676, 0.6681, 0.5697], ["N", 0.3365, 0.9944, 0.5692], ["N", 0.1714, 0.1706, 0.5686], ["N", 0.3431, 0.5042, 0.5714], ["N", 0.5041, 0.832, 0.572], ["N", 0.5065, 0.3331, 0.5698], ["N", 0.6699, 0.6612, 0.572], ["N", 0.8359, 0.0007, 0.5712], ["N", 0.6696, 0.1675, 0.5687], ["N", 0.8344, 0.4953, 0.5694], ["N", 0.0005, 0.8312, 0.5704], ["N", 0.0077, 0.3332, 0.57], ["Ga", 0.1685, 0.669, 0.5288], ["Ga", 0.334, 0.9988, 0.5293], ["Ga", 0.1672, 0.1676, 0.5289], ["Ga", 0.3353, 0.5005, 0.5305], ["Ga", 0.501, 0.8336, 0.5305], ["Ga", 0.5012, 0.3342, 0.5295], ["Ga", 0.6664, 0.6653, 0.5307], ["Ga", 0.8331, 0.9995, 0.53], ["Ga", 0.6664, 0.167, 0.5291], ["Ga", 0.8315, 0.4992, 0.5287], ["Ga", 0.0, 0.8326, 0.5298], ["Ga", 0.0012, 0.3315, 0.5289], ["N", 0.0, 0.5, 0.5164], ["N", 0.1667, 0.8333, 0.5164], ["N", 0.0, 0.0, 0.5164], ["N", 0.1667, 0.3333, 0.5164], ["N", 0.3333, 0.6667, 0.5164], ["N", 0.3333, 0.1667, 0.5164], ["N", 0.5, 0.5, 0.5164], ["N", 0.6667, 0.8333, 0.5164], ["N", 0.5, 0.0, 0.5164], ["N", 0.6667, 0.3333, 0.5164], ["N", 0.8333, 0.6667, 0.5164], ["N", 0.8333, 0.1667, 0.5164], ["Ga", 0.0, 0.5, 0.4756], ["Ga", 0.1667, 0.8333, 0.4756], ["Ga", 0.0, 0.0, 0.4756], ["Ga", 0.1667, 0.3333, 0.4756], ["Ga", 0.3333, 0.6667, 0.4756], ["Ga", 0.3333, 0.1667, 0.4756], ["Ga", 0.5, 0.5, 0.4756], ["Ga", 0.6667, 0.8333, 0.4756], ["Ga", 0.5, 0.0, 0.4756], ["Ga", 0.6667, 0.3333, 0.4756], ["Ga", 0.8333, 0.6667, 0.4756], ["Ga", 0.8333, 0.1667, 0.4756], ["N", 0.1667, 0.6667, 0.4623], ["N", 0.3333, 1.0, 0.4623], ["N", 0.1667, 0.1667, 0.4623], ["N", 0.3333, 0.5, 0.4623], ["N", 0.5, 0.8333, 0.4623], ["N", 0.5, 0.3333, 0.4623], ["N", 0.6667, 0.6667, 0.4623], ["N", 0.8333, 1.0, 0.4623], ["N", 0.6667, 0.1667, 0.4623], ["N", 0.8333, 0.5, 0.4623], ["N", 0.0, 0.8333, 0.4623], ["N", 1.0, 0.3333, 0.4623], ["Ga", 0.1667, 0.6667, 0.4216], ["Ga", 0.3333, 1.0, 0.4216], ["Ga", 0.1667, 0.1667, 0.4216], ["Ga", 0.3333, 0.5, 0.4216], ["Ga", 0.5, 0.8333, 0.4216], ["Ga", 0.5, 0.3333, 0.4216], ["Ga", 0.6667, 0.6667, 0.4216], ["Ga", 0.8333, 1.0, 0.4216], ["Ga", 0.6667, 0.1667, 0.4216], ["Ga", 0.8333, 0.5, 0.4216], ["Ga", 0.0, 0.8333, 0.4216], ["Ga", 1.0, 0.3333, 0.4216], ["N", 0.0, 0.5, 0.4083], ["N", 0.1667, 0.8333, 0.4083], ["N", 0.0, 0.0, 0.4083], ["N", 0.1667, 0.3333, 0.4083], ["N", 0.3333, 0.6667, 0.4083], ["N", 0.3333, 0.1667, 0.4083], ["N", 0.5, 0.5, 0.4083], ["N", 0.6667, 0.8333, 0.4083], ["N", 0.5, 0.0, 0.4083], ["N", 0.6667, 0.3333, 0.4083], ["N", 0.8333, 0.6667, 0.4083], ["N", 0.8333, 0.1667, 0.4083], ["Ga", 0.0, 0.5, 0.3676], ["Ga", 0.1667, 0.8333, 0.3676], ["Ga", 0.0, 0.0, 0.3676], ["Ga", 0.1667, 0.3333, 0.3676], ["Ga", 0.3333, 0.6667, 0.3676], ["Ga", 0.3333, 0.1667, 0.3676], ["Ga", 0.5, 0.5, 0.3676], ["Ga", 0.6667, 0.8333, 0.3676], ["Ga", 0.5, 0.0, 0.3676], ["Ga", 0.6667, 0.3333, 0.3676], ["Ga", 0.8333, 0.6667, 0.3676], ["Ga", 0.8333, 0.1667, 0.3676], ["N", 0.1667, 0.6667, 0.3543], ["N", 0.3333, 1.0, 0.3543], ["N", 0.1667, 0.1667, 0.3543], ["N", 0.3333, 0.5, 0.3543], ["N", 0.5, 0.8333, 0.3543], ["N", 0.5, 0.3333, 0.3543], ["N", 0.6667, 0.6667, 0.3543], ["N", 0.8333, 1.0, 0.3543], ["N", 0.6667, 0.1667, 0.3543], ["N", 0.8333, 0.5, 0.3543], ["N", 0.0, 0.8333, 0.3543], ["N", 1.0, 0.3333, 0.3543], ["H", 0.3333, 1.0, 0.333], ["H", 0.1667, 0.1667, 0.333], ["H", 0.3333, 0.5, 0.333], ["H", 0.5, 0.8333, 0.333], ["H", 0.6667, 0.6667, 0.333], ["H", 0.6667, 0.1667, 0.333], ["H", 0.8333, 0.5, 0.333], ["H", 0.0, 0.8333, 0.333], ["H", 1.0, 0.3333, 0.333], ["Ga", 0.9998, 0.5089, 0.0016], ["Ga", 0.1598, 0.8277, 0.9993], ["Ga", 0.0005, 0.0031, 0.0079], ["Ga", 0.1648, 0.336, 0.005], ["Ga", 0.3419, 0.6694, 0.9996], ["Ga", 0.3345, 0.1657, 0.0046], ["Ga", 0.4961, 0.494, 0.0014], ["Ga", 0.676, 0.8339, 0.0011], ["Ga", 0.4889, 0.0012, 0.9985], ["Ga", 0.6785, 0.3496, 0.9946], ["Ga", 0.8391, 0.6827, 0.9986], ["Ga", 0.8335, 0.1732, 0.0009], ["N", 0.1737, 0.6685, 0.0119], ["N", 0.3246, 0.995, 0.0143], ["N", 0.1684, 0.1682, 0.0158], ["N", 0.3345, 0.5028, 0.0145], ["N", 0.5071, 0.841, 0.0121], ["N", 0.5064, 0.3328, 0.0124], ["N", 0.6612, 0.6609, 0.0139], ["N", 0.8343, 0.0075, 0.0134], ["N", 0.6627, 0.1716, 0.0095], ["N", 0.8365, 0.5115, 0.0126], ["N", 0.0024, 0.8391, 0.0152], ["N", 0.997, 0.3398, 0.0134], ["Ga", 0.1682, 0.6672, 0.0541], ["Ga", 0.3321, 0.9983, 0.055], ["Ga", 0.1679, 0.1672, 0.0565], ["Ga", 0.335, 0.502, 0.0551], ["Ga", 0.5007, 0.8345, 0.0537], ["Ga", 0.5028, 0.3346, 0.0542], ["Ga", 0.6662, 0.6655, 0.0546], ["Ga", 0.8317, 0.0006, 0.0555], ["Ga", 0.6648, 0.1678, 0.053], ["Ga", 0.8327, 0.501, 0.0538], ["Ga", 0.0003, 0.8319, 0.0556], ["Ga", 0.9991, 0.3345, 0.0551], ["N", 0.0, 0.5, 0.0673], ["N", 0.1667, 0.8333, 0.0673], ["N", 0.0, 0.0, 0.0673], ["N", 0.1667, 0.3333, 0.0673], ["N", 0.3333, 0.6667, 0.0673], ["N", 0.3333, 0.1667, 0.0673], ["N", 0.5, 0.5, 0.0673], ["N", 0.6667, 0.8333, 0.0673], ["N", 0.5, 0.0, 0.0673], ["N", 0.6667, 0.3333, 0.0673], ["N", 0.8333, 0.6667, 0.0673], ["N", 0.8333, 0.1667, 0.0673], ["Ga", 0.0, 0.5, 0.1081], ["Ga", 0.1667, 0.8333, 0.1081], ["Ga", 0.0, 0.0, 0.1081], ["Ga", 0.1667, 0.3333, 0.1081], ["Ga", 0.3333, 0.6667, 0.1081], ["Ga", 0.3333, 0.1667, 0.1081], ["Ga", 0.5, 0.5, 0.1081], ["Ga", 0.6667, 0.8333, 0.1081], ["Ga", 0.5, 0.0, 0.1081], ["Ga", 0.6667, 0.3333, 0.1081], ["Ga", 0.8333, 0.6667, 0.1081], ["Ga", 0.8333, 0.1667, 0.1081], ["N", 0.1667, 0.6667, 0.1214], ["N", 0.3333, 1.0, 0.1214], ["N", 0.1667, 0.1667, 0.1214], ["N", 0.3333, 0.5, 0.1214], ["N", 0.5, 0.8333, 0.1214], ["N", 0.5, 0.3333, 0.1214], ["N", 0.6667, 0.6667, 0.1214], ["N", 0.8333, 1.0, 0.1214], ["N", 0.6667, 0.1667, 0.1214], ["N", 0.8333, 0.5, 0.1214], ["N", 0.0, 0.8333, 0.1214], ["N", 1.0, 0.3333, 0.1214], ["Ga", 0.1667, 0.6667, 0.1621], ["Ga", 0.3333, 1.0, 0.1621], ["Ga", 0.1667, 0.1667, 0.1621], ["Ga", 0.3333, 0.5, 0.1621], ["Ga", 0.5, 0.8333, 0.1621], ["Ga", 0.5, 0.3333, 0.1621], ["Ga", 0.6667, 0.6667, 0.1621], ["Ga", 0.8333, 1.0, 0.1621], ["Ga", 0.6667, 0.1667, 0.1621], ["Ga", 0.8333, 0.5, 0.1621], ["Ga", 0.0, 0.8333, 0.1621], ["Ga", 1.0, 0.3333, 0.1621], ["N", 0.0, 0.5, 0.1754], ["N", 0.1667, 0.8333, 0.1754], ["N", 0.0, 0.0, 0.1754], ["N", 0.1667, 0.3333, 0.1754], ["N", 0.3333, 0.6667, 0.1754], ["N", 0.3333, 0.1667, 0.1754], ["N", 0.5, 0.5, 0.1754], ["N", 0.6667, 0.8333, 0.1754], ["N", 0.5, 0.0, 0.1754], ["N", 0.6667, 0.3333, 0.1754], ["N", 0.8333, 0.6667, 0.1754], ["N", 0.8333, 0.1667, 0.1754], ["Ga", 0.0, 0.5, 0.2161], ["Ga", 0.1667, 0.8333, 0.2161], ["Ga", 0.0, 0.0, 0.2161], ["Ga", 0.1667, 0.3333, 0.2161], ["Ga", 0.3333, 0.6667, 0.2161], ["Ga", 0.3333, 0.1667, 0.2161], ["Ga", 0.5, 0.5, 0.2161], ["Ga", 0.6667, 0.8333, 0.2161], ["Ga", 0.5, 0.0, 0.2161], ["Ga", 0.6667, 0.3333, 0.2161], ["Ga", 0.8333, 0.6667, 0.2161], ["Ga", 0.8333, 0.1667, 0.2161], ["N", 0.1667, 0.6667, 0.2294], ["N", 0.3333, 1.0, 0.2294], ["N", 0.1667, 0.1667, 0.2294], ["N", 0.3333, 0.5, 0.2294], ["N", 0.5, 0.8333, 0.2294], ["N", 0.5, 0.3333, 0.2294], ["N", 0.6667, 0.6667, 0.2294], ["N", 0.8333, 1.0, 0.2294], ["N", 0.6667, 0.1667, 0.2294], ["N", 0.8333, 0.5, 0.2294], ["N", 0.0, 0.8333, 0.2294], ["N", 1.0, 0.3333, 0.2294], ["H", 0.3333, 1.0, 0.2507], ["H", 0.1667, 0.1667, 0.2507], ["H", 0.3333, 0.5, 0.2507], ["H", 0.5, 0.8333, 0.2507], ["H", 0.6667, 0.6667, 0.2507], ["H", 0.6667, 0.1667, 0.2507], ["H", 0.8333, 0.5, 0.2507], ["H", 0.0, 0.8333, 0.2507], ["H", 1.0, 0.3333, 0.2507], ["N", 0.8862, 0.4589, 0.9482], ["O", 0.4684, 0.2305, 0.664], ["O", 0.1101, 0.7491, 0.8269], ["O", 0.7343, 0.4363, 0.7261], ["O", 0.1662, 0.299, 0.9684], ["N", 0.1817, 0.5748, 0.6803], ["Si", 0.683, 0.1703, 0.6343], ["N", 0.8453, 0.6818, 0.9266], ["N", 0.2247, 0.0133, 0.9158], ["O", 0.6411, 0.8755, 0.6728], ["Si", 0.7535, 0.7328, 0.8075], ["O", 0.9535, 0.9537, 0.7161], ["O", 0.2241, 0.5991, 0.8382], ["N", 0.2934, 0.3303, 0.6732], ["Si", 0.6268, 0.1922, 0.9016], ["Si", 0.3441, 0.4263, 0.6418], ["Si", 0.462, 0.8397, 0.7336], ["N", 0.2831, 0.8615, 0.8732], ["Si", 0.4798, 0.6131, 0.9474], ["N", 0.1935, 0.3486, 0.6232], ["O", 0.496, 0.4481, 0.8942], ["O", 0.8301, 0.9545, 0.929], ["Si", 0.6965, 0.5185, 0.7023], ["O", 0.9443, 0.4805, 0.6534], ["N", 0.4303, 0.5258, 0.8441], ["Si", 0.361, 0.2, 0.834], ["O", 0.1946, 0.6738, 0.7833], ["Si", 0.1659, 0.8593, 0.8975], ["N", 0.6153, 0.683, 0.9275], ["O", 0.5331, 0.9674, 0.711], ["O", 0.8746, 0.3576, 0.7611], ["O", 0.7104, 0.614, 0.8327], ["Si", 0.892, 0.3126, 0.9353], ["O", 0.0896, 0.3238, 0.7777], ["O", 0.2774, 0.6687, 0.62], ["O", 0.805, 0.8081, 0.9721], ["O", 0.1527, 0.8762, 0.7645], ["Zr", 0.3662, 0.4869, 0.7052], ["O", 0.9958, 0.067, 0.8087], ["N", 0.2645, 0.0287, 0.824], ["O", 0.8696, 0.1863, 0.9605], ["Si", 0.7635, 0.0499, 0.9384], ["Si", 0.5639, 0.7677, 0.7891], ["O", 0.4054, 0.6941, 0.7119], ["O", 0.5572, 0.065, 0.8785], ["Si", 0.9699, 0.6502, 0.9395], ["O", 0.4726, 0.7841, 0.8635], ["O", 0.7955, 0.0721, 0.7086], ["Si", 0.7602, 0.8829, 0.6512], ["O", 0.5487, 0.0401, 0.6205], ["Si", 0.9517, 0.3328, 0.7876], ["O", 0.3288, 0.1743, 0.9625], ["N", 0.7019, 0.4826, 0.6676], ["O", 0.2578, 0.2904, 0.9222], ["N", 0.4882, 0.4403, 0.626], ["Si", 0.5444, 0.5098, 0.8203], ["Si", 0.2799, 0.7258, 0.6982], ["O", 0.2366, 0.4186, 0.8824], ["O", 0.8301, 0.2117, 0.6192], ["O", 0.0262, 0.7227, 0.9697], ["N", 0.3235, 0.1482, 0.7123], ["Si", 0.7811, 0.7876, 0.9378], ["Si", 0.3257, 0.1943, 0.6799], ["Si", 0.8481, 0.0367, 0.795], ["Si", 0.1537, 0.7324, 0.7564], ["Si", 0.4465, 0.8942, 0.8805], ["Si", 0.5644, 0.3669, 0.6453], ["O", 0.3307, 0.1399, 0.6174], ["O", 0.0613, 0.1409, 0.8924], ["Si", 0.3033, 0.664, 0.652], ["O", 0.6915, 0.8102, 0.6224], ["N", 0.3929, 0.6905, 0.9595], ["N", 0.7244, 0.8764, 0.8061], ["O", 0.0128, 0.2996, 0.6729], ["O", 0.9134, 0.7923, 0.7971], ["Si", 0.1719, 0.0836, 0.8859], ["N", 0.2759, 0.802, 0.7293], ["O", 0.5431, 0.4983, 0.7075], ["N", 0.4768, 0.3345, 0.8173], ["N", 0.4544, 0.4591, 0.9601], ["N", 0.6811, 0.3333, 0.6259], ["Si", 0.8848, 0.4594, 0.736], ["Si", 0.1311, 0.6197, 0.8147], ["Si", 0.189, 0.013, 0.6297], ["O", 0.1625, 0.1234, 0.7623], ["O", 0.9974, 0.4637, 0.8091], ["O", 0.2908, 0.3975, 0.741], ["Si", 0.3572, 0.069, 0.9399], ["O", 0.0702, 0.8342, 0.6962], ["Si", 0.1363, 0.3006, 0.9043], ["O", 0.0461, 0.2124, 0.7275], ["O", 0.0385, 0.3507, 0.92], ["N", 0.3807, 0.9511, 0.9605], ["O", 0.1861, 0.0682, 0.662], ["Si", 0.9167, 0.8164, 0.695], ["O", 0.0545, 0.0276, 0.6191], ["O", 0.8056, 0.6786, 0.7108], ["O", 0.8604, 0.0258, 0.7607], ["O", 0.8721, 0.0454, 0.6504], ["O", 0.8491, 0.8164, 0.6656], ["N", 0.0919, 0.9159, 0.8713], ["Zr", 0.1734, 0.9826, 0.7263], ["O", 0.6786, 0.1384, 0.6677], ["Si", 0.0145, 0.4404, 0.6789], ["N", 0.5898, 0.6233, 0.7913], ["Si", 0.2993, 0.3075, 0.9541], ["O", 0.395, 0.5839, 0.6562], ["Si", 0.4522, 0.8583, 0.9465], ["O", 0.6223, 0.9485, 0.9563], ["N", 0.3026, 0.2224, 0.8655], ["Si", 0.1532, 0.266, 0.7539], ["Zr", 0.0942, 0.9731, 0.7953], ["O", 0.5019, 0.1702, 0.9238], ["N", 0.5386, 0.8325, 0.7606], ["O", 0.3547, 0.8113, 0.6693], ["O", 0.9445, 0.4262, 0.7086], ["Si", 0.9032, 0.0634, 0.7288], ["Si", 0.8177, 0.4974, 0.6421], ["O", 0.0981, 0.716, 0.9164], ["Si", 0.3925, 0.6584, 0.8403], ["N", 0.7301, 0.4119, 0.9559], ["Si", 0.1933, 0.8887, 0.8467], ["O", 0.6956, 0.3569, 0.895], ["O", 0.4399, 0.7368, 0.811], ["Zr", 0.6528, 0.4841, 0.9198], ["O", 0.1676, 0.8631, 0.6223], ["N", 0.7565, 0.1735, 0.9177], ["O", 0.0001, 0.6186, 0.7452], ["O", 0.8647, 0.6223, 0.6206], ["Si", 0.3747, 0.409, 0.8714], ["O", 0.4495, 0.8579, 0.9133], ["Si", 0.6595, 0.0143, 0.6887], ["Zr", 0.0697, 0.1898, 0.6507], ["O", 0.841, 0.1801, 0.8005]]}, "structure_after_r2scan": {"lattice_angstrom": [[9.567, 5.524, 0.0], [-9.567, 5.524, 0.0], [0.0, 0.0, 48.068]], "sites_fractional": [["Ga", 0.0005, 0.4979, 0.5771], ["Ga", 0.1657, 0.8335, 0.5844], ["Ga", 0.0014, 0.0013, 0.5813], ["Ga", 0.1712, 0.3337, 0.5845], ["Ga", 0.3284, 0.6651, 0.5842], ["Ga", 0.3334, 0.1637, 0.5807], ["Ga", 0.4995, 0.4917, 0.5873], ["Ga", 0.666, 0.8284, 0.5854], ["Ga", 0.5013, 0.0013, 0.5835], ["Ga", 0.665, 0.3291, 0.5842], ["Ga", 0.8344, 0.6621, 0.5848], ["Ga", 0.8301, 0.1681, 0.5832], ["N", 0.164, 0.6679, 0.5695], ["N", 0.3332, 0.9941, 0.5693], ["N", 0.1678, 0.169, 0.5685], ["N", 0.3385, 0.5029, 0.5716], ["N", 0.4991, 0.8305, 0.5719], ["N", 0.5022, 0.332, 0.5702], ["N", 0.6658, 0.6599, 0.5721], ["N", 0.8311, 0.9995, 0.5713], ["N", 0.6661, 0.1676, 0.5688], ["N", 0.8314, 0.4945, 0.5699], ["N", 0.9965, 0.8295, 0.5703], ["N", 0.0027, 0.3317, 0.5701], ["Ga", 0.168, 0.6688, 0.5289], ["Ga", 0.3336, 0.9989, 0.5294], ["Ga", 0.1671, 0.1675, 0.5289], ["Ga", 0.335, 0.5005, 0.5307], ["Ga", 0.5002, 0.8333, 0.5306], ["Ga", 0.5007, 0.334, 0.5298], ["Ga", 0.6659, 0.665, 0.5309], ["Ga", 0.8323, 0.9995, 0.5301], ["Ga", 0.6661, 0.1671, 0.5292], ["Ga", 0.8313, 0.4991, 0.5291], ["Ga", 0.9995, 0.8323, 0.5299], ["Ga", 0.0007, 0.3315, 0.5291], ["N", 0.0, 0.5, 0.5164], ["N", 0.1667, 0.8333, 0.5164], ["N", 0.0, 0.0, 0.5164], ["N", 0.1667, 0.3333, 0.5164], ["N", 0.3333, 0.6667, 0.5164], ["N", 0.3333, 0.1667, 0.5164], ["N", 0.5, 0.5, 0.5164], ["N", 0.6667, 0.8333, 0.5164], ["N", 0.5, 0.0, 0.5164], ["N", 0.6667, 0.3333, 0.5164], ["N", 0.8333, 0.6667, 0.5164], ["N", 0.8333, 0.1667, 0.5164], ["Ga", 0.0, 0.5, 0.4756], ["Ga", 0.1667, 0.8333, 0.4756], ["Ga", 0.0, 0.0, 0.4756], ["Ga", 0.1667, 0.3333, 0.4756], ["Ga", 0.3333, 0.6667, 0.4756], ["Ga", 0.3333, 0.1667, 0.4756], ["Ga", 0.5, 0.5, 0.4756], ["Ga", 0.6667, 0.8333, 0.4756], ["Ga", 0.5, 0.0, 0.4756], ["Ga", 0.6667, 0.3333, 0.4756], ["Ga", 0.8333, 0.6667, 0.4756], ["Ga", 0.8333, 0.1667, 0.4756], ["N", 0.1667, 0.6667, 0.4623], ["N", 0.3333, 1.0, 0.4623], ["N", 0.1667, 0.1667, 0.4623], ["N", 0.3333, 0.5, 0.4623], ["N", 0.5, 0.8333, 0.4623], ["N", 0.5, 0.3333, 0.4623], ["N", 0.6667, 0.6667, 0.4623], ["N", 0.8333, 1.0, 0.4623], ["N", 0.6667, 0.1667, 0.4623], ["N", 0.8333, 0.5, 0.4623], ["N", 0.0, 0.8333, 0.4623], ["N", 1.0, 0.3333, 0.4623], ["Ga", 0.1667, 0.6667, 0.4216], ["Ga", 0.3333, 1.0, 0.4216], ["Ga", 0.1667, 0.1667, 0.4216], ["Ga", 0.3333, 0.5, 0.4216], ["Ga", 0.5, 0.8333, 0.4216], ["Ga", 0.5, 0.3333, 0.4216], ["Ga", 0.6667, 0.6667, 0.4216], ["Ga", 0.8333, 1.0, 0.4216], ["Ga", 0.6667, 0.1667, 0.4216], ["Ga", 0.8333, 0.5, 0.4216], ["Ga", 0.0, 0.8333, 0.4216], ["Ga", 1.0, 0.3333, 0.4216], ["N", 0.0, 0.5, 0.4083], ["N", 0.1667, 0.8333, 0.4083], ["N", 0.0, 0.0, 0.4083], ["N", 0.1667, 0.3333, 0.4083], ["N", 0.3333, 0.6667, 0.4083], ["N", 0.3333, 0.1667, 0.4083], ["N", 0.5, 0.5, 0.4083], ["N", 0.6667, 0.8333, 0.4083], ["N", 0.5, 0.0, 0.4083], ["N", 0.6667, 0.3333, 0.4083], ["N", 0.8333, 0.6667, 0.4083], ["N", 0.8333, 0.1667, 0.4083], ["Ga", 0.0, 0.5, 0.3676], ["Ga", 0.1667, 0.8333, 0.3676], ["Ga", 0.0, 0.0, 0.3676], ["Ga", 0.1667, 0.3333, 0.3676], ["Ga", 0.3333, 0.6667, 0.3676], ["Ga", 0.3333, 0.1667, 0.3676], ["Ga", 0.5, 0.5, 0.3676], ["Ga", 0.6667, 0.8333, 0.3676], ["Ga", 0.5, 0.0, 0.3676], ["Ga", 0.6667, 0.3333, 0.3676], ["Ga", 0.8333, 0.6667, 0.3676], ["Ga", 0.8333, 0.1667, 0.3676], ["N", 0.1667, 0.6667, 0.3543], ["N", 0.3333, 1.0, 0.3543], ["N", 0.1667, 0.1667, 0.3543], ["N", 0.3333, 0.5, 0.3543], ["N", 0.5, 0.8333, 0.3543], ["N", 0.5, 0.3333, 0.3543], ["N", 0.6667, 0.6667, 0.3543], ["N", 0.8333, 1.0, 0.3543], ["N", 0.6667, 0.1667, 0.3543], ["N", 0.8333, 0.5, 0.3543], ["N", 0.0, 0.8333, 0.3543], ["N", 1.0, 0.3333, 0.3543], ["H", 0.3333, 1.0, 0.333], ["H", 0.1667, 0.1667, 0.333], ["H", 0.3333, 0.5, 0.333], ["H", 0.5, 0.8333, 0.333], ["H", 0.6667, 0.6667, 0.333], ["H", 0.6667, 0.1667, 0.333], ["H", 0.8333, 0.5, 0.333], ["H", 0.0, 0.8333, 0.333], ["H", 1.0, 0.3333, 0.333], ["Ga", 0.999, 0.5073, 0.0048], ["Ga", 0.166, 0.8373, 0.9949], ["Ga", 0.0066, 0.0023, 0.9914], ["Ga", 0.1646, 0.333, 0.006], ["Ga", 0.335, 0.666, 0.0004], ["Ga", 0.3298, 0.1652, 0.0035], ["Ga", 0.4961, 0.4958, 0.9998], ["Ga", 0.6756, 0.8297, 0.0014], ["Ga", 0.5041, 0.0016, 0.0027], ["Ga", 0.6699, 0.3461, 0.9945], ["Ga", 0.8448, 0.6769, 0.9994], ["Ga", 0.8341, 0.1685, 0.0006], ["N", 0.1704, 0.6727, 0.0117], ["N", 0.3363, 0.001, 0.0135], ["N", 0.1701, 0.1696, 0.0157], ["N", 0.3358, 0.5044, 0.0147], ["N", 0.5043, 0.8339, 0.013], ["N", 0.5021, 0.3328, 0.0119], ["N", 0.6659, 0.657, 0.0141], ["N", 0.8325, 0.004, 0.0127], ["N", 0.6676, 0.175, 0.0111], ["N", 0.8311, 0.5011, 0.0133], ["N", 0.0081, 0.8394, 0.0135], ["N", 0.9957, 0.3372, 0.014], ["Ga", 0.1681, 0.67, 0.0537], ["Ga", 0.3321, 0.9991, 0.0541], ["Ga", 0.1653, 0.164, 0.0548], ["Ga", 0.3351, 0.5013, 0.0548], ["Ga", 0.5016, 0.8334, 0.0541], ["Ga", 0.5009, 0.3337, 0.0534], ["Ga", 0.667, 0.6648, 0.0542], ["Ga", 0.8354, 0.0006, 0.0532], ["Ga", 0.6673, 0.169, 0.0532], ["Ga", 0.8311, 0.5005, 0.054], ["Ga", 0.0019, 0.8356, 0.053], ["Ga", 0.9986, 0.3331, 0.0551], ["N", 0.0, 0.5, 0.0673], ["N", 0.1667, 0.8333, 0.0673], ["N", 0.0, 0.0, 0.0673], ["N", 0.1667, 0.3333, 0.0673], ["N", 0.3333, 0.6667, 0.0673], ["N", 0.3333, 0.1667, 0.0673], ["N", 0.5, 0.5, 0.0673], ["N", 0.6667, 0.8333, 0.0673], ["N", 0.5, 0.0, 0.0673], ["N", 0.6667, 0.3333, 0.0673], ["N", 0.8333, 0.6667, 0.0673], ["N", 0.8333, 0.1667, 0.0673], ["Ga", 0.0, 0.5, 0.1081], ["Ga", 0.1667, 0.8333, 0.1081], ["Ga", 0.0, 0.0, 0.1081], ["Ga", 0.1667, 0.3333, 0.1081], ["Ga", 0.3333, 0.6667, 0.1081], ["Ga", 0.3333, 0.1667, 0.1081], ["Ga", 0.5, 0.5, 0.1081], ["Ga", 0.6667, 0.8333, 0.1081], ["Ga", 0.5, 0.0, 0.1081], ["Ga", 0.6667, 0.3333, 0.1081], ["Ga", 0.8333, 0.6667, 0.1081], ["Ga", 0.8333, 0.1667, 0.1081], ["N", 0.1667, 0.6667, 0.1214], ["N", 0.3333, 1.0, 0.1214], ["N", 0.1667, 0.1667, 0.1214], ["N", 0.3333, 0.5, 0.1214], ["N", 0.5, 0.8333, 0.1214], ["N", 0.5, 0.3333, 0.1214], ["N", 0.6667, 0.6667, 0.1214], ["N", 0.8333, 1.0, 0.1214], ["N", 0.6667, 0.1667, 0.1214], ["N", 0.8333, 0.5, 0.1214], ["N", 0.0, 0.8333, 0.1214], ["N", 1.0, 0.3333, 0.1214], ["Ga", 0.1667, 0.6667, 0.1621], ["Ga", 0.3333, 1.0, 0.1621], ["Ga", 0.1667, 0.1667, 0.1621], ["Ga", 0.3333, 0.5, 0.1621], ["Ga", 0.5, 0.8333, 0.1621], ["Ga", 0.5, 0.3333, 0.1621], ["Ga", 0.6667, 0.6667, 0.1621], ["Ga", 0.8333, 1.0, 0.1621], ["Ga", 0.6667, 0.1667, 0.1621], ["Ga", 0.8333, 0.5, 0.1621], ["Ga", 0.0, 0.8333, 0.1621], ["Ga", 1.0, 0.3333, 0.1621], ["N", 0.0, 0.5, 0.1754], ["N", 0.1667, 0.8333, 0.1754], ["N", 0.0, 0.0, 0.1754], ["N", 0.1667, 0.3333, 0.1754], ["N", 0.3333, 0.6667, 0.1754], ["N", 0.3333, 0.1667, 0.1754], ["N", 0.5, 0.5, 0.1754], ["N", 0.6667, 0.8333, 0.1754], ["N", 0.5, 0.0, 0.1754], ["N", 0.6667, 0.3333, 0.1754], ["N", 0.8333, 0.6667, 0.1754], ["N", 0.8333, 0.1667, 0.1754], ["Ga", 0.0, 0.5, 0.2161], ["Ga", 0.1667, 0.8333, 0.2161], ["Ga", 0.0, 0.0, 0.2161], ["Ga", 0.1667, 0.3333, 0.2161], ["Ga", 0.3333, 0.6667, 0.2161], ["Ga", 0.3333, 0.1667, 0.2161], ["Ga", 0.5, 0.5, 0.2161], ["Ga", 0.6667, 0.8333, 0.2161], ["Ga", 0.5, 0.0, 0.2161], ["Ga", 0.6667, 0.3333, 0.2161], ["Ga", 0.8333, 0.6667, 0.2161], ["Ga", 0.8333, 0.1667, 0.2161], ["N", 0.1667, 0.6667, 0.2294], ["N", 0.3333, 1.0, 0.2294], ["N", 0.1667, 0.1667, 0.2294], ["N", 0.3333, 0.5, 0.2294], ["N", 0.5, 0.8333, 0.2294], ["N", 0.5, 0.3333, 0.2294], ["N", 0.6667, 0.6667, 0.2294], ["N", 0.8333, 1.0, 0.2294], ["N", 0.6667, 0.1667, 0.2294], ["N", 0.8333, 0.5, 0.2294], ["N", 0.0, 0.8333, 0.2294], ["N", 1.0, 0.3333, 0.2294], ["H", 0.3333, 1.0, 0.2507], ["H", 0.1667, 0.1667, 0.2507], ["H", 0.3333, 0.5, 0.2507], ["H", 0.5, 0.8333, 0.2507], ["H", 0.6667, 0.6667, 0.2507], ["H", 0.6667, 0.1667, 0.2507], ["H", 0.8333, 0.5, 0.2507], ["H", 0.0, 0.8333, 0.2507], ["H", 1.0, 0.3333, 0.2507], ["N", 0.8293, 0.4438, 0.9419], ["O", 0.4519, 0.2281, 0.665], ["O", 0.0684, 0.7365, 0.8256], ["O", 0.7092, 0.4221, 0.7256], ["O", 0.1503, 0.3163, 0.9688], ["N", 0.1672, 0.5584, 0.6807], ["Si", 0.6721, 0.1683, 0.6347], ["N", 0.789, 0.6702, 0.9247], ["N", 0.1695, 0.0004, 0.9142], ["O", 0.6164, 0.874, 0.6723], ["Si", 0.713, 0.7168, 0.8068], ["O", 0.9195, 0.9462, 0.7164], ["O", 0.183, 0.5868, 0.8376], ["N", 0.273, 0.3233, 0.6732], ["Si", 0.5686, 0.167, 0.9014], ["Si", 0.3288, 0.4198, 0.6421], ["Si", 0.4337, 0.8326, 0.7341], ["N", 0.2324, 0.8425, 0.8733], ["Si", 0.4404, 0.606, 0.9456], ["N", 0.1789, 0.3421, 0.6232], ["O", 0.4445, 0.4286, 0.8934], ["O", 0.7589, 0.9405, 0.9273], ["Si", 0.6727, 0.5093, 0.703], ["O", 0.9323, 0.4799, 0.6537], ["N", 0.3858, 0.5099, 0.8431], ["Si", 0.3176, 0.1853, 0.8333], ["O", 0.1616, 0.6623, 0.783], ["Si", 0.1124, 0.8442, 0.8966], ["N", 0.5574, 0.6692, 0.9216], ["O", 0.5016, 0.9584, 0.7107], ["O", 0.8456, 0.3404, 0.7601], ["O", 0.6689, 0.5972, 0.8316], ["Si", 0.8436, 0.3003, 0.9328], ["O", 0.0598, 0.3143, 0.7788], ["O", 0.26, 0.6578, 0.6198], ["O", 0.7271, 0.7833, 0.968], ["O", 0.1217, 0.8649, 0.7635], ["Zr", 0.3417, 0.4774, 0.7062], ["O", 0.9616, 0.051, 0.8093], ["N", 0.2253, 0.0139, 0.8235], ["O", 0.8211, 0.1779, 0.9595], ["Si", 0.7039, 0.0409, 0.9388], ["Si", 0.5269, 0.7596, 0.7899], ["O", 0.3886, 0.6882, 0.7123], ["O", 0.5051, 0.0415, 0.8778], ["Si", 0.9099, 0.6323, 0.9373], ["O", 0.4235, 0.7629, 0.8649], ["O", 0.7637, 0.0655, 0.7098], ["Si", 0.7353, 0.8751, 0.6517], ["O", 0.5398, 0.0384, 0.6203], ["Si", 0.9184, 0.3197, 0.7878], ["O", 0.3002, 0.1704, 0.9612], ["N", 0.6869, 0.478, 0.6682], ["O", 0.2107, 0.2749, 0.9223], ["N", 0.4738, 0.4337, 0.6263], ["Si", 0.502, 0.4954, 0.8197], ["Si", 0.259, 0.7125, 0.6984], ["O", 0.1902, 0.4028, 0.8819], ["O", 0.8202, 0.2087, 0.6198], ["O", 0.9639, 0.6901, 0.9685], ["N", 0.2968, 0.1414, 0.713], ["Si", 0.7187, 0.7742, 0.9342], ["Si", 0.3067, 0.1887, 0.6805], ["Si", 0.8141, 0.0235, 0.7959], ["Si", 0.1232, 0.721, 0.7558], ["Si", 0.3942, 0.8727, 0.8812], ["Si", 0.5503, 0.3621, 0.6461], ["O", 0.3181, 0.1354, 0.6178], ["O", 0.0136, 0.1272, 0.8917], ["Si", 0.2848, 0.6525, 0.6519], ["O", 0.6681, 0.8038, 0.6226], ["N", 0.3582, 0.6828, 0.9603], ["N", 0.6891, 0.8634, 0.8065], ["O", 0.9875, 0.287, 0.6723], ["O", 0.8711, 0.7739, 0.7953], ["Si", 0.1213, 0.0686, 0.8844], ["N", 0.2464, 0.7837, 0.7291], ["O", 0.5166, 0.483, 0.7073], ["N", 0.4357, 0.3205, 0.8171], ["N", 0.4303, 0.4548, 0.9582], ["N", 0.6695, 0.3304, 0.6264], ["Si", 0.8593, 0.4463, 0.7358], ["Si", 0.0921, 0.608, 0.814], ["Si", 0.1762, 0.0085, 0.6299], ["O", 0.1277, 0.1116, 0.7625], ["O", 0.9583, 0.4523, 0.8083], ["O", 0.2602, 0.3866, 0.7415], ["Si", 0.2931, 0.0427, 0.9395], ["O", 0.0394, 0.8299, 0.6969], ["Si", 0.0909, 0.2859, 0.9041], ["O", 0.0139, 0.2042, 0.7284], ["O", 0.9927, 0.3367, 0.9191], ["N", 0.2833, 0.9052, 0.9593], ["O", 0.1707, 0.0618, 0.662], ["Si", 0.8841, 0.8069, 0.6964], ["O", 0.042, 0.0224, 0.6188], ["O", 0.7762, 0.6691, 0.7128], ["O", 0.8282, 0.0147, 0.7615], ["O", 0.8555, 0.0343, 0.6502], ["O", 0.8121, 0.7994, 0.6671], ["N", 0.0444, 0.9019, 0.8694], ["Zr", 0.1415, 0.98, 0.727], ["O", 0.6602, 0.1365, 0.668], ["Si", 0.9963, 0.4306, 0.679], ["N", 0.5472, 0.6118, 0.7911], ["Si", 0.2696, 0.3033, 0.9532], ["O", 0.382, 0.5789, 0.6557], ["Si", 0.3882, 0.8423, 0.9472], ["O", 0.5572, 0.9601, 0.9576], ["N", 0.2533, 0.2063, 0.8641], ["Si", 0.1215, 0.2561, 0.7547], ["Zr", 0.0538, 0.9529, 0.7952], ["O", 0.446, 0.1206, 0.9252], ["N", 0.5097, 0.8344, 0.7619], ["O", 0.3278, 0.7977, 0.6691], ["O", 0.9264, 0.4199, 0.7085], ["Si", 0.8711, 0.0555, 0.7299], ["Si", 0.804, 0.4959, 0.643], ["O", 0.041, 0.7015, 0.915], ["Si", 0.3508, 0.6445, 0.8404], ["N", 0.686, 0.3985, 0.9555], ["Si", 0.1505, 0.8743, 0.8462], ["O", 0.6211, 0.3272, 0.8945], ["O", 0.405, 0.731, 0.812], ["Zr", 0.6021, 0.4701, 0.9195], ["O", 0.157, 0.8594, 0.6221], ["N", 0.707, 0.1613, 0.9163], ["O", 0.9693, 0.6062, 0.7451], ["O", 0.8497, 0.6192, 0.6211], ["Si", 0.3264, 0.392, 0.8704], ["O", 0.3966, 0.8394, 0.9141], ["Si", 0.6316, 0.009, 0.6892], ["Zr", 0.052, 0.1823, 0.6504], ["O", 0.8092, 0.1682, 0.8012]]}, "definitions": "The barrier for holes is the channel's valence edge less the insulator's, and that for electrons is the insulator's conduction edge less the channel's. By our own rule, the glass's valence edge passes over one filled level for every 20 anions, which in oxides usually puts it 0.2 to 0.7 eV under the highest, and with nitrogen can put it further. Its conduction edge passes over up to as many empty levels that are spread over fewer than ten atoms.", "notes_on_the_results": {"why_null": "Most of this design's stacks have no gap, so charge can cross their interfaces and pin the line-up. The mean barriers are left null, as are those of each stack with no gap."}, "run_times": ["r²SCAN and HSE06 on the channel's crystal (4 atoms): 11 s on 16 vCPUs (Intel Xeon).", "melt, quench and vibrations of the glass with PET-MAD, 6 runs (115 atoms): 2,120 to 2,953 s each on 4 vCPUs (AMD EPYC).", "r²SCAN relaxation of the glass in the DFT code, 5 runs (115 atoms): 186 to 619 s each on 16 vCPUs (Intel Xeon).", "levels of the glass in the DFT code, once with HSE06 and twice with dielectric-dependent PBE0, 5 runs (115 atoms): 243 to 343 s each on 16 vCPUs (Intel Xeon).", "r²SCAN relaxation of the glass in the DFT code, with no result: 742 s on 16 vCPUs (Intel Xeon).", "melt and quench of the insulator on the channel with PET-MAD, 10 runs (302 atoms): 1,487 to 3,063 s each on 16 vCPUs (AMD EPYC).", "r²SCAN relaxation of the stack in the DFT code, 10 runs (392 atoms): 412 to 1,457 s each on 16 vCPUs (Intel Xeon)."]}